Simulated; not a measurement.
{"formula": "PbI2", "space_group": "P3m1", "property": "Bader charges", "method": {"name": "r²SCAN+rVV10, with Bader's analysis of the density", "program": "our DFT code", "known_error": "In our tests on over 100 crystals, our DFT code's and VASP's mean charges of an element differed by 0.01 e in the median, and by about 0.3 e at most, in perchlorates, where our DFT code's match a calculation with all the electrons."}, "notes": ["A Bader charge is not an oxidation state: in a salt it's usually smaller, and in an alloy it also counts how the atoms share the space.", "Our own script averages the atoms' charges, and gives any maximum of the density on a bond between two like atoms of a non-metal or metalloid to those atoms.", "The values leave out spin–orbit coupling.", "The remaining notes are on the crystal's structure and ground state.", "Without spin–orbit coupling, the gap in r²SCAN+rVV10 of a halide of Tl or Pb is typically about 10% too narrow.", "With spin–orbit coupling a gap in r²SCAN+rVV10 is usually too narrow, so it needn't be nearer the real one than the gap without."], "values": {"mean_charges_e": {"Pb": 1.0, "I": -0.5}, "mean_basin_volumes_Å3": {"Pb": 26.8, "I": 49.7}}, "structure": {"cell": {"a": 4.56, "c": 21.182}, "sites": [["Pb", "1a", 0, 0, 0], ["Pb", "1a", 0, 0, 0.3329], ["Pb", "1b", "1/3", "2/3", 0.6665], ["I", "1a", 0, 0, 0.5776], ["I", "1b", "1/3", "2/3", 0.244], ["I", "1b", "1/3", "2/3", 0.9112], ["I", "1c", "2/3", "1/3", 0.0888], ["I", "1c", "2/3", "1/3", 0.4217], ["I", "1c", "2/3", "1/3", 0.7553]], "relaxed_in": "r²SCAN+rVV10", "starting_structure": "a measured one from the Crystallography Open Database"}, "ground_state": {"method": "r²SCAN+rVV10", "program": "our DFT code", "energy_above_hull_meV_per_atom": 0, "magnetic_order": "none"}, "run_times": {"this_property": ["Our DFT code, r²SCAN+rVV10 single point with Bader charges (9 atoms, 144 k-points): 51 s on 4 vCPUs (AMD EPYC)."]}}